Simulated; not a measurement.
{"defect": "N in place of O", "place": "2.9 Å into the amorphous InGaZn₄O₇ from interface 2, amorphous InGaZn₄O₇ over amorphous HfO₂", "stack": "amorphous HfO₂ on amorphous InGaZn₄O₇", "series": ["N on the O site in a stack of amorphous HfO₂ on amorphous InGaZn₄O₇, by its depth at interface 2, amorphous InGaZn₄O₇ over amorphous HfO₂"], "model": "The clean cell has 263 atoms and is 11.0 × 11.0 Å in the plane. It repeats 14 Å of amorphous InGaZn₄O₇ and 12 Å of amorphous HfO₂, with no vacuum. The periodic stack has 14 Å of amorphous InGaZn₄O₇ and 12 Å of amorphous HfO₂, with two abrupt interfaces and no hydrogen. Both glasses were melted and quenched together, with walls to keep their cations from mixing, on the learned potential NEP89, and then annealed on the learned potential PET-MAD, while a restraint kept the layers from polarising along the normal. This one was chosen from 10 that r²SCAN relaxed, by their energies, gaps, built-in fields and odd coordinations. r²SCAN aged it by keeping whichever of 560 local disturbances lowered it, and relaxed its atoms and its period at a fixed area. It is one model of many possible local structures.", "method": "Plane-wave PAW DFT in our DFT code, with waves that fade out about a cutoff of 510 eV and end at 561, the one k-point (¼, ¼, ¼) and 0.01 eV of Gaussian smearing. The meta-GGA r²SCAN and the screened hybrid HSE06 each relaxed all the atoms, at a fixed lattice. The learned potential PET-MAD, which knows no charge, relaxed 54 starts near this site and proposed 18 forms. Rough neutral single points, and then the relaxed states' orbitals, suggested which charges could be stable with the Fermi level between about -0.3 and 2.7 eV on HSE06's scale below. No charge past ±4 was tried, nor past ±2 in a cell that differs from the clean one only by an O atom or an added H. This case is an exception, as its search went on to +5. r²SCAN relaxed the likeliest forms, and some that were built by rule, with the charge +5, +4, +3, +2, +1, 0 or −1. In each charge that it held, it also relaxed any new form among the lowest two that another learned potential found from those forms and 32 or more distortions. That search had two rounds, whose starts and forms are counted together, repeats included. The second had more and other distortions, and handed up to twice as many forms to r²SCAN. In the end, in the model of the images, one Gaussian and its dipole were replaced, unless that gave a lower energy, by three Gaussian charges of either sign, at the defect's centre and 4 Å above and below it, which add up to its own and are fitted to the far atoms' potential. The forms were then ranked again. HSE06 relaxed the lowest of them and further starts, with the charge +5, +4, +3, +2, +1, 0 or −1. Each charge's lowest state was then solved again, in every functional, with a free spin and a search for lower electronic states. A charge counts only if it stays at the defect. Its periodic images are removed by this study's own solution of Komsa and Pasquarello's model, with a Gaussian charge and a fitted dipole between layers of calculated permittivity, lined up at the far atoms. As a check, HSE06 relaxed each state again in a cell of twice the area, without that search. A layer's band edges are calculated apart, in the same functional on a k-mesh, and lined up by the potential at its inner atoms. They are the bulk material's, and lack a thin layer's confinement, though a monolayer's are those of the lone sheet. A crystal's have r²SCAN's shift from spin–orbit coupling, which nothing else has, and a glass's lie in the tails of its bands. No energy has vibrations or temperature.", "known_errors": "Against 10 measured levels of dangling bonds at Si and SiC under SiO₂, HSE06 was 0.58 eV off on average (28% of the gap). That failed our check, as it did no better between like cases than predicting no change. On Si its +1/0 levels were on average 0.31 eV too low (28%), and its 0/−1 levels 0.13 eV too high (12%). On SiC those of a C adatom over a second-layer C, which may not be the measured centre, were 2.01 eV too high (62%). Against 46 measured levels of main-group defects in bulk crystals, placed in the middle of such stacks' channels, HSE06 gave a value for 43, and was 0.13 eV off on average (7% of the gap). That missed our marks, but beat predicting no change between like cases. Against 24 measured levels of transition metals placed likewise, HSE06 was 0.18 eV off on average (13% of the gap). That passed our check. Against 9 measured levels in insulators, which are less surely assigned, HSE06 gave a value for 7, and was 0.54 eV off on average (8% of the insulator's calculated gap), mostly too low. That missed our marks, but beat predicting no change between like cases. Against 36 measured valence offsets at insulators, HSE06 was 0.73 eV off on average (36% of their size), mostly too low. That missed our marks, but beat predicting no change between like cases. HSE06's isotropic hyperfine couplings were a median of 22% from 9 measured ones. That missed our marks, but beat predicting no change between like cases. A 4×4 k-mesh moved r²SCAN's formation energies of seven defects by up to 0.03 eV (about 1%) in a stack on Si that is 12 Å wide, and a Si vacancy's by 0.18 eV (about 5%) in one of 11 Å. The search for forms had one round unless the method says two, and it can miss a lower one, above all in a glass. After one round, a harder search put some charge over 0.1 eV lower in r²SCAN in 18 of 70 random defects, by 0.55 eV on average (19% of those formation energies) and up to 1.3. After two, a third round did so in 8 of 50 others, by 0.47 eV on average (23% of those formation energies) and up to 1.0. A state with fewer than two unpaired electrons had our DFT code's light search for lower electronic states, and its standard one lowered none of 180 such states. In 139 defects, VASP's r²SCAN levels on the same structures differed by 0.02 eV on average (0.8% of the first layer's HSE06 gap).", "notes": ["In HSE06 these atoms have left their sites in the clean stack, by up to 2.5 Å: in charge +5 and +1, N264 and O197; in charge +4, +3 and +2, N264. The energies and levels of such a charge include that rearrangement.", "In charge +3 the atoms ended in different forms in HSE06 and r²SCAN, so part of their difference is one of structure.", "In HSE06's charge +5, +4, +3, +2 and +1 the stack has rebonded well beyond the defect, and an atom over 5 Å away has moved by over 1 Å. Its energy and levels include that rearrangement.", "In a cell of twice the area, charge +4 and +3 relaxed to other bonds, which is part of its change there.", "In HSE06's charge +2 and +1 the atoms that have moved or rebonded reach nearly or right across the cell, so that form may need its own periodic images. ", "A level within about 1 eV of an edge of amorphous InGaZn₄O₇ may be that of a carrier which the glass traps by itself, beside the defect.", "In charge +5 it lies 1.3 Å into the amorphous InGaZn₄O₇ from interface 2, amorphous InGaZn₄O₇ over amorphous HfO₂.", "In charge +4 it lies 1.4 Å into the amorphous InGaZn₄O₇ from interface 2, amorphous InGaZn₄O₇ over amorphous HfO₂.", "In charge +3 it lies 1.5 Å into the amorphous InGaZn₄O₇ from interface 2, amorphous InGaZn₄O₇ over amorphous HfO₂.", "In charge +2 it lies 1.6 Å into the amorphous InGaZn₄O₇ from interface 2, amorphous InGaZn₄O₇ over amorphous HfO₂.", "In charge +1 it lies 1.4 Å into the amorphous InGaZn₄O₇ from interface 2, amorphous InGaZn₄O₇ over amorphous HfO₂."], "conventions": "Edges, levels and orbitals count from each functional's own valence edge of amorphous InGaZn₄O₇, where that layer comes nearest to the defect. A formation energy has the Fermi level there, and exchanges atoms with N₂ molecules and O₂ molecules. Atoms keep their numbers in the clean stack. The near atoms' places count from the defect's centre, with z across the layers. Each is at its periodic image nearest that, so a bond may cross the cell's edge. An IAO charge is an atom's charge in our DFT code's intrinsic atomic orbitals. A distortion includes any shift of whole layers against each other, which so small a cell can exaggerate.", "the_site_in_the_clean_stack_in_HSE06": {"atoms": [{"atom": "O193", "bonds_angstrom": ["Zn 1.905", "Ga 1.937", "Zn 2.016", "Zn 2.074"], "bond_angles_degrees": [89.3, 94.5, 97.7, 119.1, 120.7, 129.5], "iao_charge": -1.21}]}, "band_edges_eV": {"HSE06": {"amorphous InGaZn₄O₇": {"valence": 0.0, "conduction": 2.47}, "amorphous HfO₂": {"valence": -0.03, "conduction": 5.53}}, "HISS": {"amorphous InGaZn₄O₇": {"valence": 0.0, "conduction": 3.4}, "amorphous HfO₂": {"valence": -0.05, "conduction": 6.3}}, "TASK": {"amorphous InGaZn₄O₇": {"valence": 0.0, "conduction": 2.25}, "amorphous HfO₂": {"valence": -0.2, "conduction": 5.11}}, "r²SCAN": {"amorphous InGaZn₄O₇": {"valence": 0.0, "conduction": 1.32}, "amorphous HfO₂": {"valence": -0.13, "conduction": 4.31}}}, "lowest held charges as the Fermi level rises through the gap of amorphous InGaZn₄O₇": {"HSE06": ["+5", "+4", "+3", "−1"], "HISS": ["+5", "+4", "+3", "−1"], "TASK": ["+4", "+2", "+1", "−1"], "r²SCAN": ["+5", "+4", "+3", "+1", "−1"]}, "charge_transition_levels": [{"charges": "+5/+4", "eV": {"HSE06": 0.9, "HISS": 1.23, "TASK": -0.01, "r²SCAN": 0.04}, "against amorphous InGaZn₄O₇": {"in the gap": ["HSE06", "HISS", "r²SCAN"], "under the valence edge": ["TASK"]}, "in_HSE06": {"both_charges_can_be_the_lowest": true, "mass_weighted_distortion_angstrom_root_u": 13.7, "note": "The two charges differ in their bonds, so the distortion and any relaxation energy include that rebonding, which may have a barrier.", "from the edges of amorphous InGaZn₄O₇, eV": {"over_valence": 0.9, "under_conduction": 1.57}, "from the edges of amorphous HfO₂, eV": {"over_valence": 0.93, "under_conduction": 4.63}, "at the fixed atoms of charge +5": {"vertical_level_eV": 2.61, "relaxation_energy_eV": 1.71}, "eV in a cell of twice the area": 1.04}}, {"charges": "+4/+3", "eV": {"HSE06": 1.91, "HISS": 2.41, "TASK": 1.17, "r²SCAN": 1.04}, "against amorphous InGaZn₄O₇": {"in the gap": ["HSE06", "HISS", "TASK", "r²SCAN"]}, "in_HSE06": {"both_charges_can_be_the_lowest": true, "mass_weighted_distortion_angstrom_root_u": 8.4, "that without the shift of the whole amorphous InGaZn₄O₇ against the rest": 7.6, "note": "The two charges differ in their bonds, so the distortion and any relaxation energy include that rebonding, which may have a barrier.", "from the edges of amorphous InGaZn₄O₇, eV": {"over_valence": 1.91, "under_conduction": 0.56}, "from the edges of amorphous HfO₂, eV": {"over_valence": 1.94, "under_conduction": 3.61}, "at the fixed atoms of charge +3": {"vertical_level_eV": 0.4, "relaxation_energy_eV": 1.51}, "eV in a cell of twice the area": 1.89}}, {"charges": "+3/+2", "eV": {"HSE06": 2.3, "HISS": 2.82, "TASK": 1.01, "r²SCAN": 1.21}, "against amorphous InGaZn₄O₇": {"in the gap": ["HSE06", "HISS", "TASK", "r²SCAN"]}, "in_HSE06": {"both_charges_can_be_the_lowest": false, "mass_weighted_distortion_angstrom_root_u": 24.3, "note": "The two charges differ in their bonds, so the distortion and any relaxation energy include that rebonding, which may have a barrier.", "from the edges of amorphous InGaZn₄O₇, eV": {"over_valence": 2.3, "under_conduction": 0.17}, "from the edges of amorphous HfO₂, eV": {"over_valence": 2.32, "under_conduction": 3.23}, "at the fixed atoms of charge +2": {"vertical_level_eV": -0.14, "relaxation_energy_eV": 2.44}}}, {"charges": "+3/+1", "eV": {"HSE06": 2.17, "HISS": 2.76, "TASK": 1.08, "r²SCAN": 1.14}, "against amorphous InGaZn₄O₇": {"in the gap": ["HSE06", "HISS", "TASK", "r²SCAN"]}}, {"charges": "+3/−1", "eV": {"HSE06": 2.11, "HISS": 2.62, "TASK": 1.19, "r²SCAN": 1.14}, "against amorphous InGaZn₄O₇": {"in the gap": ["HSE06", "HISS", "TASK", "r²SCAN"]}, "in_HSE06": {"both_charges_can_be_the_lowest": true, "mass_weighted_distortion_angstrom_root_u": 24.0, "note": "The two charges differ in their bonds, so the distortion and any relaxation energy include that rebonding, which may have a barrier.", "from the edges of amorphous InGaZn₄O₇, eV": {"over_valence": 2.11, "under_conduction": 0.36}, "from the edges of amorphous HfO₂, eV": {"over_valence": 2.14, "under_conduction": 3.42}, "eV in a cell of twice the area": 2.09}}, {"charges": "+2/+1", "eV": {"HSE06": 2.04, "HISS": 2.71, "TASK": 1.15, "r²SCAN": 1.07}, "against amorphous InGaZn₄O₇": {"in the gap": ["HSE06", "HISS", "TASK", "r²SCAN"]}, "in_HSE06": {"both_charges_can_be_the_lowest": false, "mass_weighted_distortion_angstrom_root_u": 8.6, "note": "The two charges differ in their bonds, so the distortion and any relaxation energy include that rebonding, which may have a barrier.", "from the edges of amorphous InGaZn₄O₇, eV": {"over_valence": 2.04, "under_conduction": 0.43}, "from the edges of amorphous HfO₂, eV": {"over_valence": 2.07, "under_conduction": 3.49}, "at the fixed atoms of charge +1": {"vertical_level_eV": 0.52, "relaxation_energy_eV": 1.52}}}, {"charges": "+1/0", "eV": {"HSE06": 2.32, "HISS": 2.65, "TASK": 1.41, "r²SCAN": 1.25}, "against amorphous InGaZn₄O₇": {"in the gap": ["HSE06", "HISS", "TASK", "r²SCAN"]}, "in_HSE06": {"both_charges_can_be_the_lowest": false, "mass_weighted_distortion_angstrom_root_u": 26.3, "note": "The two charges differ in their bonds, so the distortion and any relaxation energy include that rebonding, which may have a barrier.", "from the edges of amorphous InGaZn₄O₇, eV": {"over_valence": 2.32, "under_conduction": 0.15}, "from the edges of amorphous HfO₂, eV": {"over_valence": 2.35, "under_conduction": 3.21}, "at the fixed atoms of charge 0": {"vertical_level_eV": 0.03, "relaxation_energy_eV": 2.29}}}, {"charges": "+1/−1", "eV": {"HSE06": 2.05, "HISS": 2.48, "TASK": 1.31, "r²SCAN": 1.14}, "against amorphous InGaZn₄O₇": {"in the gap": ["HSE06", "HISS", "TASK", "r²SCAN"]}}, {"charges": "0/−1", "eV": {"HSE06": 1.79, "HISS": 2.3, "TASK": 1.2, "r²SCAN": 1.03}, "against amorphous InGaZn₄O₇": {"in the gap": ["HSE06", "HISS", "TASK", "r²SCAN"]}, "in_HSE06": {"both_charges_can_be_the_lowest": false, "from the edges of amorphous InGaZn₄O₇, eV": {"over_valence": 1.79, "under_conduction": 0.69}, "from the edges of amorphous HfO₂, eV": {"over_valence": 1.81, "under_conduction": 3.74}, "at the fixed atoms of charge 0": {"vertical_level_eV": 3.2, "relaxation_energy_eV": 1.41}, "at the fixed atoms of charge −1": {"vertical_level_eV": 0.65, "relaxation_energy_eV": 1.13}, "eV in a cell of twice the area": 1.8}}], "U = E(q+1) + E(q−1) − 2E(q), in eV, by q": {"+4": {"HSE06": 1.01, "HISS": 1.17, "TASK": 1.18, "r²SCAN": 1.01}, "+3": {"HSE06": 0.38, "HISS": 0.41, "TASK": -0.16, "r²SCAN": 0.16}, "+2": {"HSE06": -0.26, "HISS": -0.11, "TASK": 0.14, "r²SCAN": -0.14}, "+1": {"HSE06": 0.28, "HISS": -0.05, "TASK": 0.26, "r²SCAN": 0.18}, "0": {"HSE06": -0.54, "HISS": -0.35, "TASK": -0.21, "r²SCAN": -0.21}}, "charge_states": [{"charge": "+5", "formation_energy_eV": {"HSE06": -4.66, "HISS": -6.85, "r²SCAN": 0.06}, "in_HSE06": {"net_spin_moment_mu_B": 0, "atoms": [{"atom": "N264", "bonds_angstrom": {"O197": 1.22, "O188": 1.263}, "bond_angles_degrees": [113.6], "iao_charge": 0.31}, {"atom": "Ga9", "bonds_angstrom": {"O92": 1.816, "O91": 1.836, "O122": 1.861, "O83": 1.929}, "bond_angles_degrees": [92.2, 101.2, 101.7, 103.7, 122.4, 127.8], "iao_charge": 1.0, "iao_charge_in_the_clean_stack": 0.96}, {"atom": "O241", "bonds_angstrom": {"Zn32": 2.057, "Hf167": 2.086, "Hf169": 2.125}, "bond_angles_degrees": [94.3, 111.7, 136.3], "iao_charge": -0.93, "iao_charge_in_the_clean_stack": -0.92}, {"atom": "In15", "bonds_angstrom": {"O240": 2.105, "O123": 2.118, "O109": 2.142, "O83": 2.156, "O111": 2.213}, "iao_charge": 1.1, "iao_charge_in_the_clean_stack": 1.08}, {"atom": "O140", "bonds_angstrom": {"Zn43": 1.9, "Zn59": 2.113, "Zn25": 2.18, "In22": 2.189}, "bond_angles_degrees": [84.9, 89.5, 95.1, 96.9, 147.6, 165.4], "iao_charge": -1.22, "iao_charge_in_the_clean_stack": -1.12}, {"atom": "In18", "bonds_angstrom": {"O126": 2.077, "O263": 2.145, "O252": 2.173, "O257": 2.175, "O226": 2.309}, "iao_charge": 1.1, "iao_charge_in_the_clean_stack": 1.07}, {"atom": "O197", "bonds_angstrom": {"N264": 1.22, "Zn51": 2.009}, "bond_angles_degrees": [109.9], "iao_charge": -0.43, "iao_charge_in_the_clean_stack": -1.1}, {"atom": "In21", "bonds_angstrom": {"O230": 2.054, "O100": 2.118, "O98": 2.123, "O137": 2.203, "O240": 2.235}, "iao_charge": 1.1, "iao_charge_in_the_clean_stack": 1.1}], "new_bonds_angstrom": {"Ga3–O67": 1.85, "In18–O226": 2.31, "Zn25–O140": 2.18, "Zn42–O244": 2.05, "Zn42–O253": 2.19, "Zn47–O118": 2.24, "Zn51–O93": 2.07, "Zn51–O110": 1.9, "Zn59–O122": 2.24, "Zn60–O74": 2.05, "Hf179–O198": 2.58, "O188–N264": 1.26, "O197–N264": 1.22}, "broken_bonds_angstrom": {"Ga9–O241": 2.7, "In15–O140": 3.47, "In18–O197": 3.79, "In21–O123": 2.73, "Zn42–O188": 3.1, "Zn47–O67": 2.39, "Zn51–O226": 3.42, "Zn58–O197": 3.17, "Zn60–O223": 2.67, "Hf148–O197": 4.02}, "largest_move_of_a_host_atom_angstrom": {"within 5 Å": 2.54, "beyond": 1.03}, "localised_orbitals": [{"eV": 2.12, "spin": "both", "filling": 0.0, "share_on_the_near_atoms": 0.95, "largest_shares": {"N264": 0.46, "O197": 0.23, "O188": 0.15}}], "included_correction_for_periodic_images_eV": 1.64, "near_atoms_angstrom": {"O197": [0.72, 0.05, -0.77], "Zn51": [1.31, 0.8, 1.0], "N264": [1.41, 0.5, -1.67], "Ga3": [-0.87, -1.18, 2.03], "O110": [0.79, -0.42, 2.35], "O93": [-0.06, 2.35, 0.93], "O204": [-1.98, 0.32, 1.59], "O130": [-0.84, -2.41, 0.64], "Zn61": [0.11, -2.42, -1.04], "O259": [-1.13, -1.36, -2.27], "O188": [0.81, 0.63, -2.76], "Zn42": [-2.19, 0.3, -2.03], "Zn38": [-0.72, 2.96, -0.99], "Ga1": [-1.41, 2.03, 2.16], "O252": [2.87, 1.9, 0.7], "O90": [1.97, -2.49, -1.64], "O226": [1.24, 3.03, -1.6], "O198": [-2.36, 2.14, -1.83], "Zn43": [1.05, 1.02, 3.9], "Zn25": [2.26, -1.69, 3.38], "In18": [3.48, 2.61, -1.26], "O140": [1.74, -0.35, 5.02], "O263": [3.27, 3.32, -3.27], "O126": [3.42, 4.53, -0.47], "O257": [5.29, 1.6, -1.93], "Zn59": [0.35, 0.19, 6.51], "O100": [-2.84, 1.19, 5.85], "In22": [2.71, -1.5, 6.61], "O109": [3.5, 3.2, 5.79], "O123": [5.16, 0.36, 5.8], "O83": [2.22, 0.25, 7.63], "In15": [3.87, 1.5, 7.04], "O122": [-0.21, -0.63, 8.52], "In21": [-3.98, 1.15, 7.63], "O230": [-3.44, -0.78, 8.1], "O111": [2.88, 3.1, 8.21], "Ga9": [1.28, 0.14, 9.32], "O98": [-5.06, 2.96, 7.41], "O137": [-2.45, 1.9, 9.03], "O92": [0.71, 1.84, 9.6], "O240": [5.06, 0.96, 8.69], "O91": [2.47, -0.83, 10.33], "O241": [0.43, 0.33, 11.87], "Zn32": [0.01, 2.33, 11.7], "Hf167": [-1.49, -0.18, 12.51], "Hf169": [2.41, -0.01, 12.54]}}, "change of HSE06's formation energy in a cell of twice the area, eV": -0.03}, {"charge": "+4", "formation_energy_eV": {"HSE06": -3.76, "HISS": -5.62, "r²SCAN": 0.09}, "in_HSE06": {"net_spin_moment_mu_B": 1, "atoms": [{"atom": "N264", "bonds_angstrom": {"O197": 1.329, "O188": 1.33, "Zn51": 2.067}, "bond_angles_degrees": [107.8, 112.9, 128.0], "iao_charge": -0.03}, {"atom": "Ga9", "bonds_angstrom": {"O92": 1.816, "O91": 1.836, "O122": 1.85, "O83": 1.936}, "bond_angles_degrees": [93.4, 102.1, 102.9, 104.2, 122.0, 125.9], "iao_charge": 1.0, "iao_charge_in_the_clean_stack": 0.96}, {"atom": "O241", "bonds_angstrom": {"Zn32": 2.048, "Hf167": 2.085, "Hf169": 2.113}, "bond_angles_degrees": [94.6, 111.8, 136.0], "iao_charge": -0.93, "iao_charge_in_the_clean_stack": -0.92}, {"atom": "In15", "bonds_angstrom": {"O240": 2.101, "O123": 2.115, "O109": 2.141, "O83": 2.166, "O111": 2.211}, "iao_charge": 1.1, "iao_charge_in_the_clean_stack": 1.08}, {"atom": "O140", "bonds_angstrom": {"Zn43": 1.926, "Zn59": 2.106, "Zn25": 2.14, "In22": 2.227}, "bond_angles_degrees": [84.0, 91.4, 94.0, 97.5, 150.3, 164.3], "iao_charge": -1.23, "iao_charge_in_the_clean_stack": -1.12}, {"atom": "In21", "bonds_angstrom": {"O230": 2.052, "O100": 2.114, "O98": 2.122, "O137": 2.208, "O240": 2.253}, "iao_charge": 1.1, "iao_charge_in_the_clean_stack": 1.1}, {"atom": "O123", "bonds_angstrom": {"Zn49": 1.973, "In15": 2.115, "In19": 2.279}, "bond_angles_degrees": [94.1, 109.3, 144.5], "iao_charge": -0.97, "iao_charge_in_the_clean_stack": -0.96}, {"atom": "Zn25", "bonds_angstrom": {"O208": 2.082, "O103": 2.102, "O140": 2.14, "O246": 2.145}, "bond_angles_degrees": [82.0, 83.2, 96.9, 98.0, 150.4, 178.8], "iao_charge": 1.5, "iao_charge_in_the_clean_stack": 1.5}], "new_bonds_angstrom": {"Ga3–O67": 1.86, "In18–O226": 2.44, "Zn25–O140": 2.14, "Zn42–O244": 2.09, "Zn42–O253": 2.16, "Zn47–O118": 2.27, "Zn51–O93": 2.05, "Zn51–O110": 1.96, "Zn51–N264": 2.07, "Zn60–O74": 2.12, "Hf179–O198": 2.61, "Hf180–O214": 2.35, "O188–N264": 1.33, "O197–N264": 1.33}, "broken_bonds_angstrom": {"Ga9–O241": 2.77, "In15–O140": 3.57, "In21–O123": 2.72, "Zn25–O110": 2.31, "Zn42–O188": 2.46, "Zn47–O67": 2.39, "Zn51–O197": 2.86, "Zn51–O226": 3.15, "Zn60–O223": 2.56}, "largest_move_of_a_host_atom_angstrom": {"within 5 Å": 1.16, "beyond": 1.13}, "hirshfeld_spins": {"N264": 0.55, "O197": 0.16, "O188": 0.15}, "hyperfine_couplings_MHz": [{"atom": "In18", "isotope": "In-115", "isotropic": 141.3, "principal_values": [132.9, 133.6, 157.6]}, {"atom": "N264", "isotope": "N-14", "isotropic": 48.3, "principal_values": [9.0, 10.0, 125.8]}, {"atom": "O197", "isotope": "O-17", "isotropic": -22.8, "principal_values": [-79.6, 4.2, 6.9]}, {"atom": "O188", "isotope": "O-17", "isotropic": -15.8, "principal_values": [-70.0, 9.8, 12.8]}], "localised_orbitals": [{"eV": -0.07, "spin": "up", "filling": 1.0, "share_on_the_near_atoms": 0.89, "largest_shares": {"N264": 0.39, "O197": 0.19, "O188": 0.18}}, {"eV": 3.22, "spin": "down", "filling": 0.0, "share_on_the_near_atoms": 0.92, "largest_shares": {"N264": 0.48, "O197": 0.13, "O188": 0.13}}], "included_correction_for_periodic_images_eV": 1.07, "near_atoms_angstrom": {"Zn51": [1.17, 0.76, 0.57], "N264": [1.21, 0.48, -1.48], "O110": [0.81, -0.36, 2.13], "Ga3": [-0.84, -1.17, 1.98], "O93": [-0.11, 2.33, 0.88], "O188": [0.28, 0.81, -2.37], "O204": [-1.99, 0.3, 1.56], "Zn61": [0.14, -2.37, -1.09], "O130": [-0.81, -2.42, 0.61], "O259": [-1.08, -1.35, -2.27], "Zn42": [-2.11, 0.33, -2.01], "O197": [2.39, 0.74, -2.01], "Ga1": [-1.42, 2.0, 2.14], "Zn38": [-0.76, 3.0, -1.02], "O90": [2.0, -2.48, -1.62], "O226": [1.17, 3.13, -1.5], "O198": [-2.4, 2.17, -1.82], "Zn43": [1.08, 0.99, 3.72], "Zn25": [2.28, -1.71, 3.31], "O103": [2.78, -3.02, 1.75], "O208": [4.07, -0.78, 2.78], "O140": [1.72, -0.39, 4.9], "O246": [1.2, -3.43, 4.01], "Zn59": [0.36, 0.19, 6.41], "O100": [-2.82, 1.18, 5.85], "Zn49": [-4.87, 1.55, 4.57], "In19": [5.28, -1.45, 4.4], "In22": [2.71, -1.51, 6.56], "O109": [3.51, 3.18, 5.77], "O123": [5.17, 0.34, 5.8], "O83": [2.19, 0.24, 7.55], "In15": [3.88, 1.49, 7.03], "O122": [-0.22, -0.66, 8.53], "In21": [-3.97, 1.14, 7.62], "O230": [-3.45, -0.78, 8.12], "O111": [2.88, 3.08, 8.19], "Ga9": [1.28, 0.13, 9.26], "O98": [-5.05, 2.95, 7.41], "O137": [-2.45, 1.89, 9.03], "O92": [0.72, 1.82, 9.57], "O240": [5.06, 0.96, 8.69], "O91": [2.47, -0.82, 10.3], "O241": [0.42, 0.33, 11.88], "Zn32": [0.01, 2.33, 11.71], "Hf167": [-1.49, -0.18, 12.54], "Hf169": [2.4, 0.0, 12.55]}}, "change of HSE06's formation energy in a cell of twice the area, eV": 0.11, "higher_forms_without_the_electronic_search": {"HSE06": [{"eV_higher": 0.06, "net_spin_moment_mu_B": 1, "new_bonds_angstrom": {"Ga3–O67": 1.85, "In18–O226": 2.29, "Zn25–O140": 2.2, "Zn42–O244": 2.08, "Zn42–O253": 2.17, "Zn47–O118": 2.25, "Zn51–O93": 2.07, "Zn51–O110": 1.94, "Zn58–N264": 2.2, "Zn59–O122": 2.28, "Zn60–O74": 2.08, "Zn61–O197": 2.1, "Hf179–O198": 2.59, "O188–N264": 1.34, "O197–N264": 1.32}, "broken_bonds_angstrom": {"Ga9–O241": 2.72, "In15–O140": 3.47, "In18–O197": 3.79, "In21–O123": 2.69, "Zn42–O188": 3.04, "Zn47–O67": 2.38, "Zn51–O226": 3.31, "Zn58–O197": 2.87, "Zn60–O223": 2.66, "Hf148–O197": 3.98}}], "r²SCAN": [{"eV_higher": 0.11, "net_spin_moment_mu_B": 1, "new_bonds_angstrom": {"In18–O226": 2.3, "Zn25–O140": 2.19, "Zn42–O244": 2.1, "Zn42–O253": 2.18, "Zn47–O118": 2.26, "Zn51–O93": 2.07, "Zn51–O110": 1.94, "Zn58–N264": 2.18, "Zn59–O122": 2.3, "Zn60–O74": 2.08, "Zn61–O197": 2.11, "Hf179–O198": 2.62, "O188–N264": 1.37, "O197–N264": 1.33}, "broken_bonds_angstrom": {"Ga9–O241": 2.67, "In15–O140": 3.44, "In18–O197": 3.79, "In21–O123": 2.59, "Zn42–O188": 3.0, "Zn51–O226": 3.32, "Zn58–O197": 2.86, "Zn60–O223": 2.63, "Hf148–O197": 4.0}}, {"eV_higher": 0.36, "net_spin_moment_mu_B": 1, "new_bonds_angstrom": {"In18–O226": 2.4, "Zn25–O140": 2.11, "Zn42–O244": 2.12, "Zn42–O253": 2.19, "Zn51–O110": 1.97, "Zn51–O223": 2.14, "Zn51–N264": 2.18, "Zn60–O74": 1.98, "Zn61–O134": 2.25, "Hf179–O198": 2.59, "Hf180–O214": 2.35, "O188–N264": 1.35, "O197–N264": 1.36}, "broken_bonds_angstrom": {"Ga9–O241": 2.73, "In15–O140": 3.56, "In21–O123": 2.65, "Zn42–O188": 2.52, "Zn51–O197": 2.77, "Zn51–O226": 3.77, "Zn60–O223": 2.76}}]}}, {"charge": "+3", "formation_energy_eV": {"HSE06": -1.85, "HISS": -3.21, "r²SCAN": 1.14}, "in_HSE06": {"net_spin_moment_mu_B": 0, "atoms": [{"atom": "N264", "bonds_angstrom": {"O188": 1.421, "O197": 1.429, "Zn51": 2.005, "Zn61": 2.176}, "bond_angles_degrees": [98.2, 102.3, 104.5, 105.5, 123.2, 125.3], "iao_charge": -0.44}, {"atom": "Ga9", "bonds_angstrom": {"O92": 1.816, "O91": 1.837, "O122": 1.843, "O83": 1.938}, "bond_angles_degrees": [94.7, 102.4, 103.0, 104.5, 121.4, 125.2], "iao_charge": 1.0, "iao_charge_in_the_clean_stack": 0.96}, {"atom": "O241", "bonds_angstrom": {"Zn32": 2.044, "Hf167": 2.086, "Hf169": 2.112}, "bond_angles_degrees": [94.8, 111.7, 136.1], "iao_charge": -0.93, "iao_charge_in_the_clean_stack": -0.92}, {"atom": "In15", "bonds_angstrom": {"O240": 2.098, "O123": 2.118, "O109": 2.142, "O83": 2.17, "O111": 2.211}, "iao_charge": 1.1, "iao_charge_in_the_clean_stack": 1.08}, {"atom": "O140", "bonds_angstrom": {"Zn43": 1.942, "Zn59": 2.088, "Zn25": 2.15, "In22": 2.226}, "bond_angles_degrees": [84.3, 91.1, 92.5, 98.3, 150.1, 165.6], "iao_charge": -1.23, "iao_charge_in_the_clean_stack": -1.12}, {"atom": "In21", "bonds_angstrom": {"O230": 2.051, "O100": 2.112, "O98": 2.123, "O137": 2.226, "O240": 2.257}, "iao_charge": 1.1, "iao_charge_in_the_clean_stack": 1.1}, {"atom": "O123", "bonds_angstrom": {"Zn49": 1.975, "In15": 2.118, "In19": 2.314}, "bond_angles_degrees": [93.3, 110.2, 142.8], "iao_charge": -0.97, "iao_charge_in_the_clean_stack": -0.96}, {"atom": "Zn25", "bonds_angstrom": {"O103": 2.068, "O208": 2.076, "O140": 2.15, "O246": 2.153}, "bond_angles_degrees": [82.5, 83.5, 95.3, 97.5, 148.7, 177.0], "iao_charge": 1.5, "iao_charge_in_the_clean_stack": 1.5}], "new_bonds_angstrom": {"Ga3–O67": 1.86, "In18–O226": 2.41, "Zn25–O140": 2.15, "Zn42–O244": 2.13, "Zn42–O253": 2.14, "Zn47–O118": 2.3, "Zn51–O93": 2.03, "Zn51–O110": 2.03, "Zn51–N264": 2.01, "Zn60–O74": 2.13, "Zn61–N264": 2.18, "Hf179–O198": 2.7, "Hf180–O214": 2.36, "O188–N264": 1.42, "O197–N264": 1.43}, "broken_bonds_angstrom": {"Ga9–O241": 2.79, "In15–O140": 3.54, "In21–O123": 2.64, "Zn25–O110": 2.31, "Zn42–O188": 2.37, "Zn47–O67": 2.42, "Zn51–O197": 2.74, "Zn51–O226": 2.92, "Zn60–O223": 2.6}, "largest_move_of_a_host_atom_angstrom": {"within 5 Å": 1.03, "beyond": 1.09}, "localised_orbitals": [{"eV": 0.84, "spin": "both", "filling": 1.0, "share_on_the_near_atoms": 0.93, "largest_shares": {"N264": 0.41, "O197": 0.16, "O188": 0.13}}], "included_correction_for_periodic_images_eV": 0.59, "near_atoms_angstrom": {"Zn51": [1.12, 0.88, 0.46], "N264": [1.06, 0.27, -1.44], "Zn61": [0.34, -1.76, -1.1], "O110": [0.86, -0.29, 2.11], "Ga3": [-0.78, -1.13, 1.95], "O130": [-0.68, -2.31, 0.51], "O204": [-1.95, 0.34, 1.56], "O188": [0.18, 0.82, -2.41], "O93": [-0.12, 2.43, 0.92], "O259": [-1.17, -1.33, -2.31], "Zn42": [-2.12, 0.38, -2.04], "O197": [2.34, 0.61, -1.97], "Zn38": [-0.76, 3.0, -1.02], "Ga1": [-1.4, 2.03, 2.16], "O226": [1.18, 3.06, -1.48], "O90": [2.04, -2.56, -1.59], "O198": [-2.44, 2.19, -1.76], "Zn43": [1.12, 1.01, 3.68], "Zn25": [2.31, -1.67, 3.26], "O103": [2.85, -2.99, 1.77], "O208": [4.12, -0.76, 2.79], "O140": [1.77, -0.37, 4.89], "O246": [1.25, -3.38, 4.02], "Zn59": [0.4, 0.22, 6.35], "O100": [-2.79, 1.19, 5.86], "Zn49": [-4.85, 1.57, 4.55], "In19": [5.33, -1.44, 4.39], "In22": [2.72, -1.51, 6.54], "O109": [3.54, 3.21, 5.79], "O123": [5.22, 0.38, 5.82], "O83": [2.19, 0.23, 7.54], "In15": [3.88, 1.49, 7.03], "O122": [-0.23, -0.67, 8.56], "In21": [-3.98, 1.14, 7.6], "O230": [-3.46, -0.78, 8.13], "O111": [2.88, 3.08, 8.2], "Ga9": [1.28, 0.12, 9.25], "O98": [-5.03, 2.97, 7.42], "O137": [-2.46, 1.89, 9.04], "O92": [0.72, 1.82, 9.57], "O240": [5.05, 0.97, 8.69], "O91": [2.47, -0.81, 10.29], "O241": [0.41, 0.33, 11.89], "Zn32": [0.0, 2.33, 11.72], "Hf167": [-1.5, -0.19, 12.54], "Hf169": [2.39, 0.0, 12.56]}}, "change of HSE06's formation energy in a cell of twice the area, eV": 0.09, "higher_forms_without_the_electronic_search": {"r²SCAN": [{"eV_higher": 0.2, "net_spin_moment_mu_B": 0, "new_bonds_angstrom": {"Zn42–O244": 2.14, "Zn42–O253": 2.15, "Zn51–O93": 1.92, "Zn51–N264": 1.93, "Zn60–O74": 2.15, "Zn61–N264": 2.17, "Hf180–O214": 2.45, "O188–N264": 1.44, "O197–N264": 1.46}, "broken_bonds_angstrom": {"Zn42–O188": 2.37, "Zn51–O197": 2.58, "Zn60–O223": 2.55}}, {"eV_higher": 0.64, "net_spin_moment_mu_B": 2, "new_bonds_angstrom": {"In18–O226": 2.48, "Zn30–O263": 2.16, "Zn42–O244": 2.05, "Zn42–O253": 2.12, "Zn51–O93": 2.01, "Zn51–O110": 2.0, "Zn51–N264": 2.06, "Zn54–O120": 2.11, "Zn60–O74": 2.1, "Zn61–N264": 2.17, "Zn65–O126": 2.05, "Hf171–O202": 2.65, "Hf180–O214": 2.27, "Hf183–O197": 2.5, "O188–N264": 1.25}, "broken_bonds_angstrom": {"Zn30–O126": 3.49, "Zn42–O188": 2.82, "Zn51–O197": 3.95, "Zn51–O226": 3.09, "Zn54–O255": 2.61, "Zn60–O223": 2.7, "Zn65–O221": 2.85, "O119–Hf171": 3.07, "Hf147–O229": 3.02}}, {"eV_higher": 0.74, "net_spin_moment_mu_B": 2, "new_bonds_angstrom": {"Zn42–O244": 2.04, "Zn42–O253": 2.13, "Zn51–O93": 2.14, "Zn51–N264": 1.97, "Zn61–N264": 2.23, "Hf180–O214": 2.3, "O188–N264": 1.27}, "broken_bonds_angstrom": {"Zn42–O188": 2.47}}, {"eV_higher": 1.06, "net_spin_moment_mu_B": 0, "new_bonds_angstrom": {"In18–O226": 2.46, "Zn25–O140": 2.15, "Zn42–O244": 2.04, "Zn42–O253": 2.12, "Zn47–O118": 2.3, "Zn51–O93": 2.03, "Zn51–O110": 2.04, "Zn51–N264": 1.97, "Zn54–O120": 2.13, "Zn60–O74": 2.08, "Zn61–N264": 2.05, "Hf180–O214": 2.26, "Hf183–O197": 2.4, "O188–N264": 1.24}, "broken_bonds_angstrom": {"Ga9–O241": 2.76, "In15–O140": 3.5, "Zn25–O87": 2.59, "Zn42–O188": 2.95, "Zn51–O197": 3.77, "Zn51–O226": 2.85, "Zn54–O255": 2.54, "Zn60–O223": 2.72, "Hf147–O229": 2.93}}, {"eV_higher": 1.67, "net_spin_moment_mu_B": 0, "new_bonds_angstrom": {"Zn38–O209": 2.14, "Zn42–O253": 2.18, "Zn51–O188": 2.11, "Zn51–N264": 1.95, "O93–N264": 1.26, "Hf180–O214": 2.44}, "broken_bonds_angstrom": {"Zn38–O93": 3.08, "Zn52–O93": 2.5}}]}}, {"charge": "+2", "formation_energy_eV": {"HSE06": 0.45, "HISS": -0.39, "r²SCAN": 2.35}, "in_HSE06": {"net_spin_moment_mu_B": 1, "atoms": [{"atom": "N264", "bonds_angstrom": {"O188": 1.335, "Zn51": 1.88, "Zn61": 1.962}, "bond_angles_degrees": [115.3, 116.6, 128.0], "iao_charge": -0.7}, {"atom": "Zn30", "bonds_angstrom": {"O134": 1.886, "O231": 1.935, "O226": 1.96, "O263": 2.14}, "bond_angles_degrees": [77.3, 101.9, 102.7, 119.1, 120.5, 135.8], "iao_charge": 1.49, "iao_charge_in_the_clean_stack": 1.5}, {"atom": "O126", "bonds_angstrom": {"Ga2": 1.826, "In18": 2.025, "Zn65": 2.031}, "bond_angles_degrees": [93.7, 113.5, 140.6], "iao_charge": -0.97, "iao_charge_in_the_clean_stack": -0.95}, {"atom": "Zn42", "bonds_angstrom": {"O198": 1.843, "O259": 1.98, "O244": 2.09, "O253": 2.113}, "bond_angles_degrees": [82.3, 88.5, 92.9, 105.0, 116.5, 153.0], "iao_charge": 1.48, "iao_charge_in_the_clean_stack": 1.48}, {"atom": "O188", "bonds_angstrom": {"N264": 1.335, "Hf180": 2.176, "Hf148": 2.241}, "bond_angles_degrees": [110.8, 118.5, 123.7], "iao_charge": -0.41, "iao_charge_in_the_clean_stack": -0.91}, {"atom": "Zn51", "bonds_angstrom": {"N264": 1.88, "O252": 1.895, "O93": 2.008, "O226": 2.088}, "bond_angles_degrees": [83.9, 92.2, 94.8, 98.0, 121.2, 140.7], "iao_charge": 1.45, "iao_charge_in_the_clean_stack": 1.48}, {"atom": "O197", "bonds_angstrom": {"Zn58": 2.066, "In18": 2.083, "Hf148": 2.181}, "bond_angles_degrees": [93.7, 116.3, 137.1], "iao_charge": -0.99, "iao_charge_in_the_clean_stack": -1.1}, {"atom": "Zn54", "bonds_angstrom": {"O99": 1.992, "O260": 2.085, "O206": 2.121, "O120": 2.153}, "bond_angles_degrees": [79.8, 81.2, 102.4, 109.1, 133.7, 135.9], "iao_charge": 1.53, "iao_charge_in_the_clean_stack": 1.54}], "new_bonds_angstrom": {"Ga3–O67": 1.87, "Zn30–O263": 2.14, "Zn42–O244": 2.09, "Zn42–O253": 2.11, "Zn51–O93": 2.01, "Zn51–N264": 1.88, "Zn54–O120": 2.15, "Zn61–N264": 1.96, "Zn65–O126": 2.03, "O94–Hf153": 2.81, "Hf171–O202": 2.66, "O188–N264": 1.33}, "broken_bonds_angstrom": {"Zn30–O126": 3.56, "Zn42–O188": 2.72, "Zn51–O197": 3.07, "Zn54–O255": 2.71, "Zn65–O221": 2.96, "O119–Hf171": 3.09, "Hf147–O229": 3.05}, "largest_move_of_a_host_atom_angstrom": {"within 5 Å": 1.13, "beyond": 1.17}, "hirshfeld_spins": {"N264": 0.61, "O188": 0.23}, "hyperfine_couplings_MHz": [{"atom": "O188", "isotope": "O-17", "isotropic": -26.5, "principal_values": [-107.9, 13.0, 15.4]}, {"atom": "N264", "isotope": "N-14", "isotropic": 33.7, "principal_values": [-3.9, -1.3, 106.4]}, {"atom": "Zn51", "isotope": "Zn-67", "isotropic": -35.0, "principal_values": [-39.8, -34.1, -31.3]}, {"atom": "Zn61", "isotope": "Zn-67", "isotropic": -23.0, "principal_values": [-24.7, -23.1, -21.2]}], "localised_orbitals": [{"eV": -0.02, "spin": "up", "filling": 1.0, "share_on_the_near_atoms": 0.51, "largest_shares": {"N264": 0.24, "O188": 0.1, "O210": 0.07, "O213": 0.06}}, {"eV": 0.12, "spin": "up", "filling": 1.0, "share_on_the_near_atoms": 0.88, "largest_shares": {"N264": 0.39, "O188": 0.23, "O90": 0.08}}, {"eV": 0.31, "spin": "down", "filling": 1.0, "share_on_the_near_atoms": 0.91, "largest_shares": {"N264": 0.38, "O188": 0.15, "Zn51": 0.09, "Zn61": 0.08}}, {"eV": 3.49, "spin": "down", "filling": 0.0, "share_on_the_near_atoms": 0.9, "largest_shares": {"N264": 0.5, "O188": 0.18}}], "included_correction_for_periodic_images_eV": 0.24, "near_atoms_angstrom": {"N264": [0.67, 0.09, -1.37], "Zn51": [1.3, 1.33, -0.11], "Zn61": [0.23, -1.81, -1.08], "O204": [-1.79, 0.29, 1.6], "Ga3": [-0.61, -1.17, 2.04], "O130": [-0.55, -2.39, 0.6], "O93": [0.04, 2.42, 1.01], "O188": [0.42, 0.58, -2.58], "O110": [1.0, -0.54, 2.61], "O259": [-1.29, -1.37, -2.38], "Zn42": [-2.24, 0.34, -2.05], "Zn38": [-0.77, 2.97, -0.86], "Ga1": [-1.25, 1.98, 2.23], "O198": [-2.36, 2.05, -1.39], "O226": [1.11, 2.91, -1.46], "O90": [2.02, -2.49, -1.56], "O252": [2.93, 1.96, 0.64], "Zn58": [3.19, -0.9, -1.88], "O197": [3.07, 1.02, -2.61], "Hf180": [-0.28, -0.78, -4.13], "Hf148": [1.53, 2.31, -3.47], "O253": [-1.94, 0.58, -4.13], "O244": [-4.05, -0.68, -2.33], "In18": [3.83, 2.53, -1.38], "O134": [1.59, -5.03, -0.28], "Zn30": [1.54, 4.8, -1.76], "O263": [2.99, 3.79, -2.96], "O120": [4.18, -1.36, -3.61], "O126": [4.57, 3.91, -0.11], "O231": [0.56, -5.16, -3.06], "Zn65": [-5.4, 3.11, 1.45], "O99": [-4.41, -3.71, -3.72], "O260": [2.94, -4.29, -4.48], "Zn54": [4.76, -3.28, -4.37], "O206": [4.0, -2.39, -6.14], "Ga2": [-5.45, 5.46, -0.11]}}, "higher_forms_without_the_electronic_search": {"r²SCAN": [{"eV_higher": 0.56, "net_spin_moment_mu_B": 1, "new_bonds_angstrom": {"In18–O226": 2.49, "Zn38–O209": 2.1, "Zn42–O253": 2.12, "Zn51–O93": 1.86, "Zn51–N264": 1.84, "Zn60–O74": 2.17, "Zn61–N264": 1.99, "Hf179–O198": 2.57, "O197–N264": 1.36}, "broken_bonds_angstrom": {"Zn38–O93": 2.77, "Zn51–O197": 2.56, "Zn60–O223": 2.64, "O119–Hf171": 3.01, "Hf148–O197": 2.91}}]}}, {"charge": "+1", "formation_energy_eV": {"HSE06": 2.49, "HISS": 2.31, "r²SCAN": 3.41}, "in_HSE06": {"net_spin_moment_mu_B": 0, "atoms": [{"atom": "N264", "bonds_angstrom": {"O188": 1.463, "Zn51": 1.884, "Zn61": 1.947, "Zn58": 2.03}, "bond_angles_degrees": [95.1, 106.8, 110.8, 113.9, 115.1, 115.2], "iao_charge": -1.1}, {"atom": "Zn30", "bonds_angstrom": {"O134": 1.885, "O231": 1.95, "O226": 1.998, "O263": 2.046}, "bond_angles_degrees": [77.3, 106.5, 108.6, 111.9, 119.8, 131.0], "iao_charge": 1.49, "iao_charge_in_the_clean_stack": 1.5}, {"atom": "O126", "bonds_angstrom": {"Ga2": 1.823, "Zn65": 2.013, "In18": 2.033}, "bond_angles_degrees": [94.6, 113.0, 139.8], "iao_charge": -0.98, "iao_charge_in_the_clean_stack": -0.95}, {"atom": "Zn42", "bonds_angstrom": {"O198": 1.837, "O259": 1.946, "O244": 2.111, "O253": 2.111}, "bond_angles_degrees": [82.3, 91.0, 91.6, 103.0, 118.1, 149.4], "iao_charge": 1.48, "iao_charge_in_the_clean_stack": 1.48}, {"atom": "O188", "bonds_angstrom": {"N264": 1.463, "Hf180": 2.087, "Hf148": 2.148}, "bond_angles_degrees": [115.0, 115.5, 119.0], "iao_charge": -0.51, "iao_charge_in_the_clean_stack": -0.91}, {"atom": "Zn51", "bonds_angstrom": {"N264": 1.884, "O252": 1.96, "O93": 2.0, "O226": 2.125}, "bond_angles_degrees": [83.3, 88.4, 93.7, 95.2, 123.7, 140.9], "iao_charge": 1.42, "iao_charge_in_the_clean_stack": 1.48}, {"atom": "O197", "bonds_angstrom": {"In18": 2.133, "Hf148": 2.153, "Hf183": 2.189}, "bond_angles_degrees": [91.8, 108.1, 146.7], "iao_charge": -0.87, "iao_charge_in_the_clean_stack": -1.1}, {"atom": "Zn54", "bonds_angstrom": {"O99": 1.979, "O120": 2.091, "O206": 2.103, "O260": 2.125}, "bond_angles_degrees": [80.7, 82.3, 105.3, 112.6, 129.2, 133.5], "iao_charge": 1.52, "iao_charge_in_the_clean_stack": 1.54}], "new_bonds_angstrom": {"Ga3–O67": 1.88, "Zn30–O263": 2.05, "Zn42–O244": 2.11, "Zn42–O253": 2.11, "Zn51–O93": 2.0, "Zn51–N264": 1.88, "Zn54–O120": 2.09, "Zn58–N264": 2.03, "Zn61–N264": 1.95, "Zn65–O126": 2.01, "O94–Hf153": 2.74, "Hf171–O202": 2.37, "Hf183–O197": 2.19, "O188–N264": 1.46}, "broken_bonds_angstrom": {"Zn30–O126": 3.6, "Zn42–O188": 3.0, "Zn51–O197": 3.55, "Zn54–O69": 2.49, "Zn54–O255": 2.83, "Zn58–O197": 2.54, "Zn65–O221": 3.04, "O119–Hf171": 3.21, "Hf147–O229": 3.12}, "largest_move_of_a_host_atom_angstrom": {"within 5 Å": 1.22, "beyond": 1.16}, "localised_orbitals": [{"eV": 0.72, "spin": "both", "filling": 1.0, "share_on_the_near_atoms": 0.91, "largest_shares": {"N264": 0.41, "O188": 0.11, "Zn61": 0.09, "O90": 0.08}}, {"eV": 0.91, "spin": "both", "filling": 1.0, "share_on_the_near_atoms": 0.9, "largest_shares": {"N264": 0.4, "O188": 0.2, "Zn58": 0.09}}], "included_correction_for_periodic_images_eV": 0.08, "near_atoms_angstrom": {"Zn51": [1.27, 1.22, -0.13], "N264": [1.22, -0.07, -1.5], "Zn61": [0.27, -1.71, -1.06], "O204": [-1.8, 0.28, 1.59], "Ga3": [-0.61, -1.18, 2.03], "O130": [-0.53, -2.39, 0.59], "O93": [0.06, 2.38, 0.96], "O188": [0.63, 0.58, -2.67], "O110": [1.0, -0.54, 2.61], "O259": [-1.31, -1.26, -2.32], "Zn42": [-2.3, 0.39, -2.03], "Zn38": [-0.7, 2.97, -0.95], "Ga1": [-1.23, 1.98, 2.19], "O226": [1.21, 2.86, -1.49], "O198": [-2.33, 2.13, -1.46], "O252": [2.93, 1.97, 0.6], "Zn58": [3.01, -0.98, -1.84], "O90": [1.96, -2.74, -1.55], "Hf180": [-0.27, -0.71, -4.05], "Hf148": [1.6, 2.29, -3.53], "O253": [-2.0, 0.59, -4.12], "O197": [3.4, 1.25, -2.97], "O244": [-4.14, -0.59, -2.35], "In18": [3.78, 2.62, -1.38], "Zn30": [1.53, 4.81, -1.8], "O134": [1.66, -5.23, -0.19], "O120": [4.09, -1.31, -3.56], "O263": [2.96, 3.92, -2.96], "O231": [0.37, -5.2, -3.02], "O126": [4.58, 3.97, -0.08], "Zn65": [-5.43, 3.11, 1.44], "Hf183": [5.32, 0.43, -3.63], "O260": [2.9, -4.31, -4.47], "O99": [-4.47, -3.65, -3.71], "Zn54": [4.69, -3.19, -4.26], "O206": [4.0, -2.4, -6.09], "Ga2": [-5.4, 5.48, -0.09]}}, "higher_forms_without_the_electronic_search": {"r²SCAN": [{"eV_higher": 0.23, "net_spin_moment_mu_B": 0, "new_bonds_angstrom": {"Zn42–O244": 2.16, "Zn42–O253": 2.25, "Zn42–N264": 2.02, "Zn51–N264": 1.91, "Zn61–N264": 2.01, "Hf179–O198": 2.44, "O188–N264": 1.52}, "broken_bonds_angstrom": {"Zn42–O188": 2.45}}, {"eV_higher": 0.48, "net_spin_moment_mu_B": 0, "new_bonds_angstrom": {"Ga3–N264": 1.96, "Zn38–O209": 2.2, "Zn42–N264": 2.05, "Zn51–N264": 1.9, "Zn61–O134": 2.18, "O93–N264": 1.55, "Hf179–O198": 2.42}, "broken_bonds_angstrom": {"Ga3–O67": 2.95, "In12–O130": 2.6, "Zn38–O93": 2.7}}, {"eV_higher": 0.61, "net_spin_moment_mu_B": 2, "new_bonds_angstrom": {"Ga3–N264": 2.1, "Zn42–O253": 2.18, "Zn51–N264": 1.9, "Zn61–N264": 2.17, "Hf180–O214": 2.59}}, {"eV_higher": 1.15, "net_spin_moment_mu_B": 0, "new_bonds_angstrom": {"Ga3–N264": 2.0, "Zn25–O140": 2.17, "Zn42–O253": 2.23, "Zn51–N264": 1.9, "Zn61–N264": 2.05, "O110–N264": 1.65}, "broken_bonds_angstrom": {"Ga9–O241": 2.76, "In15–O140": 3.48}}, {"eV_higher": 1.28, "net_spin_moment_mu_B": 0, "new_bonds_angstrom": {"Ga3–N264": 1.96, "Zn42–O253": 2.23, "Zn51–N264": 1.92, "Zn61–N264": 2.12, "O110–N264": 1.7}}]}}, {"charge": "0", "formation_energy_eV": {"HSE06": 4.81, "HISS": 4.96, "r²SCAN": 4.66}, "in_HSE06": {"net_spin_moment_mu_B": 1, "atoms": [{"atom": "N264", "bonds_angstrom": {"Zn51": 1.918, "Ga3": 2.001, "Zn42": 2.01, "Zn61": 2.288}, "bond_angles_degrees": [86.0, 89.6, 98.0, 111.6, 126.1, 132.9], "iao_charge": -1.11}], "new_bonds_angstrom": {"Ga3–N264": 2.0, "Zn42–N264": 2.01, "Zn51–N264": 1.92, "Zn61–N264": 2.29, "Hf179–O198": 2.69}, "largest_move_of_a_host_atom_angstrom": {"within 5 Å": 0.3, "beyond": 0.11}, "hirshfeld_spins": {"N264": 0.71}, "hyperfine_couplings_MHz": [{"atom": "N264", "isotope": "N-14", "isotropic": 26.6, "principal_values": [-10.4, -9.8, 100.2]}, {"atom": "Zn51", "isotope": "Zn-67", "isotropic": -36.3, "principal_values": [-40.9, -35.5, -32.5]}, {"atom": "Zn42", "isotope": "Zn-67", "isotropic": -31.3, "principal_values": [-34.3, -30.0, -29.8]}, {"atom": "Zn61", "isotope": "Zn-67", "isotropic": -16.8, "principal_values": [-24.7, -22.6, -3.2]}], "localised_orbitals": [{"eV": 0.3, "spin": "down", "filling": 1.0, "share_on_the_near_atoms": 0.77, "largest_shares": {"N264": 0.36, "Zn42": 0.09, "O110": 0.07, "O198": 0.06}}, {"eV": 3.0, "spin": "down", "filling": 0.0, "share_on_the_near_atoms": 0.89, "largest_shares": {"N264": 0.55, "Zn61": 0.09}}], "included_correction_for_periodic_images_eV": 0.0, "near_atoms_angstrom": {"N264": [0.0, 0.0, 0.0], "Zn51": [1.45, 1.17, -0.47], "Ga3": [-0.52, -0.9, 1.71], "Zn42": [-1.23, 0.45, -1.53], "Zn61": [0.22, -2.05, -0.99], "O204": [-1.97, 0.43, 1.74], "O130": [-0.67, -2.53, 0.68], "O93": [-0.2, 2.67, 1.06], "O188": [0.3, 0.68, -2.86], "O259": [-1.13, -1.5, -2.31], "O110": [0.89, -0.58, 2.86], "Zn38": [-0.8, 3.12, -0.84], "Ga1": [-1.41, 2.11, 2.26], "O90": [2.01, -2.37, -1.6], "O198": [-2.23, 2.07, -1.73], "O197": [2.67, 1.03, -2.03], "O226": [1.06, 3.04, -1.42]}}, "change of HSE06's formation energy in a cell of twice the area, eV": 0.01, "higher_forms_without_the_electronic_search": {"HSE06": [{"eV_higher": 0.06, "net_spin_moment_mu_B": 1, "new_bonds_angstrom": {"Ga3–N264": 1.97, "Zn42–O253": 2.23, "Zn51–N264": 1.88, "Zn61–N264": 1.96}}], "r²SCAN": [{"eV_higher": 0.11, "net_spin_moment_mu_B": 1, "new_bonds_angstrom": {"Ga3–N264": 1.97, "Zn42–O253": 2.25, "Zn51–N264": 1.87, "Zn61–N264": 1.95}}, {"eV_higher": 1.39, "net_spin_moment_mu_B": 1, "new_bonds_angstrom": {"Ga3–N264": 1.96, "Zn42–N264": 1.95, "Zn51–O93": 2.09, "Zn55–N264": 2.05, "Zn61–N264": 2.14, "Hf179–O198": 2.57}, "broken_bonds_angstrom": {"Zn25–O87": 2.58, "Zn42–O259": 2.38, "Zn55–O130": 2.87}}]}}, {"charge": "−1", "formation_energy_eV": {"HSE06": 6.6, "HISS": 7.27, "r²SCAN": 5.69}, "in_HSE06": {"net_spin_moment_mu_B": 0, "atoms": [{"atom": "N264", "bonds_angstrom": {"Ga3": 1.853, "Zn51": 1.871, "Zn42": 1.945, "Zn61": 1.961}, "bond_angles_degrees": [93.5, 93.6, 100.0, 118.7, 123.9, 124.0], "iao_charge": -1.54}], "new_bonds_angstrom": {"Ga3–N264": 1.85, "Zn42–N264": 1.95, "Zn51–N264": 1.87, "Zn61–N264": 1.96, "Hf179–O198": 2.51}, "largest_move_of_a_host_atom_angstrom": {"within 5 Å": 0.43, "beyond": 0.27}, "localised_orbitals": [{"eV": 0.43, "spin": "both", "filling": 1.0, "share_on_the_near_atoms": 0.78, "largest_shares": {"N264": 0.29, "O130": 0.08, "Zn51": 0.07, "O197": 0.07}}, {"eV": 0.61, "spin": "both", "filling": 1.0, "share_on_the_near_atoms": 0.87, "largest_shares": {"N264": 0.42, "Zn42": 0.1, "Zn51": 0.08, "O259": 0.06}}, {"eV": 0.99, "spin": "both", "filling": 1.0, "share_on_the_near_atoms": 0.92, "largest_shares": {"N264": 0.48, "Zn61": 0.12}}], "included_correction_for_periodic_images_eV": 0.06, "near_atoms_angstrom": {"N264": [0.12, -0.05, -0.2], "Ga3": [-0.36, -0.7, 1.46], "Zn51": [1.47, 1.21, -0.48], "Zn42": [-1.15, 0.52, -1.56], "Zn61": [0.33, -1.84, -0.98], "O204": [-1.94, 0.42, 1.8], "O130": [-0.67, -2.49, 0.73], "O93": [-0.23, 2.75, 1.04], "O110": [0.86, -0.54, 2.83], "O259": [-1.12, -1.55, -2.39], "O188": [0.3, 0.7, -3.0], "Zn38": [-0.78, 3.16, -0.87], "Ga1": [-1.4, 2.14, 2.25], "O226": [1.08, 3.06, -1.46], "O197": [2.69, 1.06, -2.08], "O198": [-2.2, 2.12, -1.85], "O90": [2.08, -2.41, -1.64]}}, "change of HSE06's formation energy in a cell of twice the area, eV": 0.02, "higher_forms_without_the_electronic_search": {"r²SCAN": [{"eV_higher": 1.03, "net_spin_moment_mu_B": 0, "new_bonds_angstrom": {"Ga3–N264": 1.86, "In12–O93": 2.35, "Zn38–N264": 2.14, "Zn42–N264": 1.94, "Zn51–N264": 1.86, "Zn61–O134": 2.15, "Hf179–O198": 2.24}, "broken_bonds_angstrom": {"Ga3–O67": 3.29, "In12–O130": 3.29, "Zn25–O87": 2.86}}, {"eV_higher": 1.62, "net_spin_moment_mu_B": 0, "new_bonds_angstrom": {"Ga3–N264": 1.91, "Zn42–N264": 1.9, "Zn51–O93": 2.07, "Zn55–N264": 2.02, "Zn56–O79": 2.24, "Zn61–N264": 1.94, "Hf179–O198": 2.59}, "broken_bonds_angstrom": {"Zn25–O87": 2.76, "Zn42–O259": 2.61, "Zn55–O130": 3.04, "O119–Hf171": 3.02}}]}}], "agreement_of_the_functionals": {"formation_energies_of_one_sign": "3 of 7"}, "run_times": ["r²SCAN relaxation in our DFT code (263 atoms): 108 s on 16 vCPUs (AMD EPYC).", "search of the defect's forms with the learned potential PET-MAD, 2 runs (263 atoms): 145 to 329 s each on 16 vCPUs (AMD EPYC).", "r²SCAN single point with a search for lower states in our DFT code (263 atoms): 173 s on 32 vCPUs (AMD EPYC).", "r²SCAN rough single points on the proposed forms in our DFT code, 3 runs (263 atoms): 82 to 337 s each on 16 vCPUs (Intel Xeon, Intel Xeon 6975P-C).", "r²SCAN relaxation in our DFT code, 50 runs (263 atoms): 16 to 72 s each on one H100.", "relaxations with a learned potential, and not DFT, 13 runs (263 atoms): 4 to 16 s each on one shared H100.", "r²SCAN single point with a search for lower states in our DFT code, 9 runs (263 atoms): 19 to 29 s each on one H100.", "HSE06 relaxation in our DFT code, 2 runs (263 to 526 atoms): 42 to 44 s each on one H200.", "HSE06 single point with a search for lower states in our DFT code (263 atoms): 1,211 s on 32 vCPUs (AMD EPYC).", "HSE06 relaxation in our DFT code, 18 runs (263 to 526 atoms): 27 to 229 s each on one H100.", "HSE06 single point with a search for lower states in our DFT code, 15 runs (263 atoms): 63 to 348 s each on one H100.", "HISS single point with a search for lower states in our DFT code, 7 runs (263 atoms): 73 to 110 s each on one H100.", "HISS single point with a search for lower states in our DFT code (263 atoms): 1,617 s on 32 vCPUs (AMD EPYC).", "TASK single point with a search for lower states in our DFT code, 7 runs (263 atoms): 19 to 32 s each on one H100.", "TASK single point with a search for lower states in our DFT code (263 atoms): 174 s on 32 vCPUs (AMD EPYC)."]}